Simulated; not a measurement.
{"formula": "Ag2ZrF6", "space_group": "P4_2/mnm", "property": "large polarons", "method": {"name": "r²SCAN, by Fröhlich's model and Feynman's solution of it, from the band masses, the Born charges and the vibrations at Γ", "program": "dft", "known_error": "In our tests on six simple semiconductors and halides, the electrons' coupling lay within 20% of the value that follows from measurements in five (listed by Devreese, arXiv:cond-mat/0004497) and was half of it in CuCl (whose measured phonon we took from memory), and holes, edges of d or f bands and compounds of Pb, Bi or Po weren't tested."}, "notes": ["Masses are in electron masses, at the polar phonons' energy from each band edge, and α is the Fröhlich coupling. The model leaves out short-range forces, which can trap a carrier whatever its α.", "The remaining notes are on the crystal's structure and ground state.", "r²SCAN puts Cu's and Ag's filled d levels too high, so such a compound's gap is typically 1 to 2 eV too narrow, and can close."], "caution": "Some of these results are doubtful; see the notes after them.", "structure": {"cell": {"a": 5.303, "c": 10.72}, "sites": [["Ag", "4e", 0, 0, 0.337], ["Zr", "2a", 0, 0, 0], ["F", "4f", 0.2686, 0.2686, 0], ["F", "8j", 0.3159, 0.3159, 0.3622]], "relaxed_in": "r²SCAN", "starting_structure": "a calculated one from the Alexandria database"}, "values": {"electron_frohlich_coupling": null, "electron_polaron_binding_meV": null, "electron_polaron_mass_m_e": null, "hole_frohlich_coupling": null, "hole_polaron_binding_meV": null, "hole_polaron_mass_m_e": null, "mean_longitudinal_polar_phonon_meV": null}, "ground_state": {"method": "r²SCAN", "program": "dft", "energy_above_hull_meV_per_atom": 53, "magnetic_order": "none"}, "notes_on_the_results": {"notes": ["A vibration at Γ is too near zero to tell whether the crystal would distort. It lies at 26i cm⁻¹, and its kinetic energy is 100% F.", "ε∞ is 2.46. What follows is for the undistorted crystal, and leaves out any vibration that stays imaginary with the long wave's own field. By the others, 1/ε∞ − 1/ε₀, as a mean over directions, is 0.280. The longitudinal polar modes that screen most lie between 13 and 70 meV. One mean stands for them only roughly. Of all this, only ε∞ counts as a value.", "Electrons, at Γ: the conductivity mass is 0.62, and α uses ⟨√m⟩² = 0.62. Summed over the polar modes, α is 4.51, and with a mean phonon of 37 meV the length √(ħ/2mω) is 12.9 Å. The polaron is bound by 178 meV, and its mass is 1.9. None of these numbers for the electrons counts as a value, since the crystal may distort.", "Holes, at Γ: the conductivity mass is 4.9, and α uses ⟨√m⟩² = 5.4. Summed over the polar modes, α is 13.48, and with a mean phonon of 37 meV the length √(ħ/2mω) is 4.4 Å. The polaron is bound by 809 meV, and its mass is 3800. With the band's anisotropy, the coupling is taken to add to the polaron's mass as α = 14.91 would in a round band. By direction and band, the masses run from about 2.6 to 9.1 or more, so one mass stands for them only roughly. The polaron's binding and mass are unsure, since so strongly coupled a carrier may well trap itself and hop, which a large polaron's model doesn't describe. None of these numbers for the holes counts as a value, since the crystal may distort.", "The remaining notes are on the crystal's structure and ground state.", "The crystal lies 53 meV per atom above another structure of this formula, one built by analogy with a form of K₂ZrF₆, in space group C2/c."]}, "run_times": {"this_property": ["r²SCAN DFPT Γ-point phonons, permittivity and Born charges with their ground state (18 atoms, 75 k-points, further k-points of its own for the field's response): 63 s on 16 vCPUs (Intel Xeon).", "r²SCAN single point with band energies (18 atoms, 36 k-points, bands at 49 k-points): 8 s on 16 vCPUs (AMD EPYC).", "Together these used 19 vCPU-minutes."]}}